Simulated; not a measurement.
{"formula": "Sc4N2S3", "space_group": "C2/m", "property": "spin–orbit splittings at the band edges", "method": {"name": "r²SCAN with spin–orbit coupling", "program": "dft", "known_error": "In our tests on 11 semiconductors with no atom heavier than tellurium, r²SCAN's split-off energies were typically 5% under the measured ones (in Carrier and Wei, arXiv:cond-mat/0403409), while its gaps are usually too narrow, and its spin splittings have had only one test against measurement (Sakano et al., arXiv:1205.3005)."}, "notes": ["The bands, and so the gap, were made self-consistent with spin–orbit coupling, with no atom moved.", "The crystal has an inversion, which with time reversal keeps every level twofold, so no band's spins are split.", "Coordinates of k are in the reciprocal axes of the conventional cell.", "The remaining notes are on the crystal's structure and ground state.", "The gap in r²SCAN is typically 20 to 30% too narrow, by our tests."], "values": {"r²SCAN_gap_without_the_coupling_eV": 1.73, "r²SCAN_gap_with_the_coupling_eV": 1.72, "valence_top_at": "zone-boundary point k = (1, 0, −0.5)", "conduction_bottom_at": "near k = (0.75, 0, −0.83)", "valence_spin_splitting_meV": 0, "valence_spin_splitting_coefficient_α_eV_Å": 0, "conduction_spin_splitting_meV": 0, "conduction_spin_splitting_coefficient_α_eV_Å": 0}, "structure": {"cell": {"a": 12.094, "b": 3.582, "c": 9.165, "beta": 127.75}, "sites": [["Sc", "4i", 0.2345, 0, 0.3511], ["Sc", "4i", 0.4386, 0, 0.1515], ["N", "4i", 0.3597, 0, 0.6346], ["S", "2a", 0, 0, 0], ["S", "4i", 0.1741, 0, 0.7803]], "relaxed_in": "r²SCAN", "starting_structure": "a calculated one from the Materials Project"}, "ground_state": {"method": "r²SCAN", "program": "dft", "energy_above_hull_meV_per_atom": 43, "magnetic_order": "none"}, "notes_on_the_results": {"notes": ["Without the coupling, neither edge is a threefold level that lies clear of the other bands, so no split-off energy is given."]}, "run_times": {"this_property": ["r²SCAN+SOC single point with band energies (9 atoms, 81 k-points, with a search for the band edges over many further k-points): 10 s on 16 vCPUs (AMD EPYC)."]}}